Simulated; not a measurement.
{"formula": "Sb2(SO4)3", "space_group": "P2_1/c", "property": "point defect", "of": {"defect": "Co on Sb's site", "site": ["Sb", "4e", 0.3487, 0.0552, 0.7793]}, "method": {"name": "r²SCAN supercell at one k-point, searched from several starting structures in PBEsol, relaxed in VASP, given its energies by single points in our DFT code, corrected for its size, and set against HSE06's band edges", "program": "VASP 6.6.1 for the supercells' structures, with our DFT code for their energies, our DFT code for the band edges and the permittivity, and pydefect 0.10.1 for the correction", "known_error": "Twenty-nine levels of Ti to Cu, nearly all in tetrahedral semiconductors, were 0.2 eV from measured ones on average, but both in gaps of over 3.5 eV were 0.8 too high; formation energies were 0.5 eV off for Schottky and Frenkel pairs, nearly all in halides, and a like calculation of neutral oxygen vacancies was 0.8 eV off. All those tests but the oxygen vacancies' had VASP's energies for the supercells, and not our DFT code's. The cells weren't relaxed again in our DFT code, which would usually change the energies only slightly. A capture's relaxation and emission peak are more sensitive to that."}, "notes": ["The remaining notes are on the crystal's structure and ground state.", "The gap in r²SCAN is typically 20 to 30% too narrow, by our tests.", "With spin–orbit coupling a gap in r²SCAN is usually too narrow, so it needn't be nearer the real one than the gap without."], "caution": "Some of these results are doubtful; see the notes after them.", "structure": {"cell": {"a": 13.169, "b": 4.822, "c": 17.804, "beta": 126.43}, "sites": [["Sb", "4e", 0.1223, 0.1969, 0.4429], ["Sb", "4e", 0.3487, 0.0552, 0.7793], ["S", "4e", 0.1625, 0.6297, 0.6091], ["S", "4e", 0.1779, 0.6759, 0.3306], ["S", "4e", 0.4419, 0.0574, 0.6123], ["O", "4e", 0.0524, 0.5058, 0.5981], ["O", "4e", 0.0948, 0.5537, 0.2387], ["O", "4e", 0.1551, 0.5606, 0.3989], ["O", "4e", 0.1361, 0.5912, 0.0705], ["O", "4e", 0.1702, 0.5248, 0.8338], ["O", "4e", 0.2072, 0.057, 0.0666], ["O", "4e", 0.2712, 0.641, 0.7112], ["O", "4e", 0.3128, 0.5882, 0.3714], ["O", "4e", 0.3184, 0.0663, 0.5193], ["O", "4e", 0.4339, 0.5474, 0.1851], ["O", "4e", 0.4701, 0.1115, 0.3938], ["O", "4e", 0.4849, 0.1422, 0.1313]], "relaxed_in": "r²SCAN", "starting_structure": "a calculated one from the Open Quantum Materials Database"}, "values": {"host_band_gap_eV": 5.58, "stable_charges": [1, 0, -1, -2], "further_charges_may_be_stable": true, "transition_levels": [{"charges": "+1/0", "above_valence_band_eV": null, "below_conduction_band_eV": null}, {"charges": "0/-1", "above_valence_band_eV": 1.49, "below_conduction_band_eV": 4.09}, {"charges": "-1/-2", "above_valence_band_eV": 4.74, "below_conduction_band_eV": 0.84}], "formation_energy_with_fermi_level_at_valence_band_top_eV": {"+1": null, "0": 1.24, "-1": 2.73, "-2": 7.47}, "formation_energy_with_fermi_level_in_mid_gap_eV": -0.06, "growth_for_these_energies": {"favours_the_defect": "most", "chemical_potentials_from_elements_at_0_K_eV": {"Co": -2.4, "Sb": -2.68}, "in_equilibrium_with": ["O₂ gas at 1000 K and 1 bar", "solid CoS₂O₇ from our own calculations", "solid CoSO₄ from the Materials Project"]}, "unpaired_electrons": {"+1": 5, "0": 4, "-1": 3, "-2": null}, "capture_of_a_carrier": {"charge_before": 0, "captures": "electron", "zero_phonon_line_eV": 4.09, "relaxation_energy_eV": 1.27, "mean_phonon_energy_meV": null, "huang_rhys_factor": null, "classical_barrier_to_nonradiative_capture_eV": null, "emission_peak_if_radiative_eV": 2.82, "emission_width_at_300_K_eV": 0.81}}, "ground_state": {"method": "r²SCAN", "program": "our DFT code", "energy_above_hull_meV_per_atom": 0, "magnetic_order": "none"}, "notes_on_the_results": {"notes": ["Charges from +2 to −2 were calculated, in a supercell of 136 atoms whose images lie 9.6 Å apart. There, at one mean-value k-point, away from Γ, VASP relaxed 32 defect structures with PBEsol, and then, with r²SCAN, the best at each charge that the defect held. A relaxation stops, often at its first step in the second functional, once it is predicted to gain under 4 meV more in the first or 8 meV in the second, and that gain is counted. One that runs out of steps may have up to 50 meV left. The size correction (after Kumagai and Oba) uses a static permittivity of 17 to 26 by axis. Of two sites it is on the one that is lowest at a charge of 0, by 0.43 eV in PBEsol. Its other charges were started only there, and on another site its levels may differ.", "Aligned by the mean electrostatic potential, HSE06's valence-band top lies 0.58 eV below r²SCAN's, and its conduction-band bottom 0.33 eV above r²SCAN's, whose gap is 4.67 eV with the supercell's settings. These values leave out spin–orbit coupling, which narrows the ground state's gap by 0.11 eV. Unless it is said below, a deep level stays put while those edges move, so its depth changes by that edge's shift.", "The formation energies and levels are from single points in our DFT code with r²SCAN, at the same k-point, on the structures that VASP relaxed: the perfect cell's and the defect's at charges of +2, +1, 0, −1 and −2. The elements' energies are our DFT code's too, as the chemical potentials are. The structures, the spins, the orbitals that decide which states count and the relaxation that follows a capture are VASP's. So are r²SCAN's own gap and band edges above, and the energy by which the perfect crystal traps a carrier, which therefore compares only roughly with the energies here.", "It isn't clear whether one of its orbitals shifts with a band edge from r²SCAN to HSE06, which leaves its donor level (between 4.75 and 5.33 eV below the conduction-band bottom) unsettled.", "At a charge of 0, with four unpaired electrons and 78% of the atoms' spin on one Co, it has 5 O at 1.82 to 2.06 Å, where Sb had 4 O at 2.02 to 2.33 Å, and lies 0.3 Å off the site, and 2 O atoms have moved 0.8 to 0.9 Å towards the defect's site. At a charge of −1, with three unpaired electrons and 93% of the atoms' spin on one Co, it has 6 O at 1.99 to 2.19 Å, where Sb had 4 O at 2.02 to 2.33 Å, and 2 O atoms have moved 2.0 to 2.1 Å off their sites. At a charge of +1, with five unpaired electrons and 65% of the atoms' spin on one Co, it has 6 O at 1.84 to 2.18 Å, where Sb had 4 O at 2.02 to 2.33 Å, and 2 O atoms have moved 2.0 Å towards the defect's site. At a charge of −2, with two unpaired electrons and 94% of the atoms' spin on one Co, it has 5 O at 2.09 to 2.17 Å, where Sb had 4 O at 2.02 to 2.33 Å.", "At a charge of 0 the defect can capture an electron from the conduction-band bottom, which frees 4.09 eV. The atoms then rearrange, by 15.6 amu^½ Å in mass-weighted distance, and give 1.27 eV to phonons, so the emission peaks at 2.82 eV. Of that relaxation, 0.41 eV is the correction for the cell's size, mostly for the ions' polarisation beyond it. The motion and its forces are only those within the cell. An atom moves by 1.5 Å or more, so that distance is too long if a like site lies nearer. By the forces that set off that motion, the phonons' mean energy is 88 meV, and so the Huang–Rhys factor is 14. That makes the band 0.79 eV wide at half its height in the cold, and 0.81 eV at 300 K. The two states' parabolas cross 1.6 eV up, which is the classical barrier to capture without light. Any error in HSE06's gap passes into these energies. One pair of parabolas doesn't describe so long a move, so the phonons' energy, the Huang–Rhys factor and the barrier can't be trusted. This isn't the light of a transition within Co's own d or f shells, which wasn't calculated. The electron is taken from its band's edge, though by this method it first traps itself in this crystal, by 1.62 eV, which would lower the zero-phonon line by as much. In our tests in GaN, this method's emission peaks were 0.15 to 0.9 eV too low.", "Where Co has a partly filled d or f shell, its levels are less sure, since r²SCAN misplaces such a shell. The spin isn't settled, since with four unpaired electrons the charge of −2 lies only about 0.03 eV higher than with two.", "These numbers aren't settled, and are only for information. With the Fermi level at the valence-band top, the formation energy came out at 0.41 eV at a charge of +1. Counted from the valence-band top, the runs put the level (+1/0) at 0.83 eV.", "With the Fermi level at the valence-band top, the formation energy is 1.47 eV at a charge of +2. By these runs that charge is never stable, and in a larger cell the defect may not keep it.", "O₂ is taken as no richer than at 1000 K and 1 bar, and all else is at 0 K. With the Fermi level less than 2.85 eV below the conduction-band bottom its energy is below zero, so it would form until it had pushed the Fermi level back.", "By this method, the last electron at a charge of −2 is bound hardly more deeply, if at all, than one that traps itself in the perfect crystal, which gains 1.62 eV with its self-interaction avoided. So it may belong or pass to the host, and that charge may not be stable. An electron that might trap itself beside it wasn't sought. Only the nearest neighbours are listed, so longer bonds may be left out. HSE06 often makes so wide a gap too narrow, by a few tenths of an eV or, in the widest, by over 2 eV, so levels may lie further from one edge or both than is given, and one just inside the true gap may be missed. The edges' error also passes into the formation energies of charged states, and of those with a shallow or localised carrier.", "The remaining notes are on the crystal's structure and ground state.", "The ground state's band edges weren't searched for again with spin–orbit coupling, so its gap with that may be too wide."]}, "run_times": {"this_property": ["Our DFT code, r²SCAN single point (68 atoms, 12 k-points): 13 s on 16 vCPUs (AMD EPYC).", "Our DFT code, HSE06 single point with band energies (68 atoms, 8 k-points, bands at 1 k-point): 5.2 min on 32 vCPUs (AMD EPYC).", "Our DFT code, r²SCAN single point with band energies (68 atoms, 30 k-points, bands at 4 k-points): 21 s on 16 vCPUs (AMD EPYC).", "Our DFT code, r²SCAN DFPT Γ-point phonons, permittivity and Born charges with their ground state (68 atoms, 12 k-points, further k-points of its own for the field's response): 7.2 min on 16 vCPUs (AMD EPYC).", "pydefect, finite-size charge corrections, 34 runs: 2 to 3 s each on 4 vCPUs, summing to 80 s.", "Our DFT code, r²SCAN single point, 6 runs (136 atoms, 1 k-point): from 1.9 min to 9.3 min (spin-polarised, charged cell) on 4 vCPUs (Intel Xeon), summing to 29 min.", "Its runs, timed or not, include those on the perfect crystal, and any on an element, but not those behind its hull of competing phases."]}}